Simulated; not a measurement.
{"formula": "Cs2SnIBr3", "space_group": "I4mm", "property": "orbital make-up of the electronic states", "method": {"name": "r²SCAN+rVV10, with Löwdin's projections of the states", "program": "our DFT code", "known_error": "In our tests on 61 crystals, our DFT code and VASP agreed within 0.05 eV on a centre and 1 point on a share nine times in ten, but another choice of orbitals often changes a share by 10 to 60% of itself, and typically moves a centre by 0.1 eV, or by 0.3 for an early metal's d and 0.7 for a metal's p."}, "notes": ["Our DFT code projects the states on free atoms' orbitals, made orthogonal by Löwdin's method, and our own script averages over energy, so counts and shares are approximate.", "A shell's centre is the mean energy of the middle 80% of its filled states, over all its element's atoms, and its marks are the means around their 10% and 90% points. Its count includes its share of the bonds, so a formally empty shell has one too.", "Energies are from the valence-band top, and states are counted down to −17 eV. A shell may have gaps between its marks, so its centre is a mean and needn't be a level. Weight in a distant band can pull a mark far out, and the centre too.", "The shares of the highest filled and the lowest empty state are means over any states that are degenerate with them. Those within 0.3 eV can differ, since a flatter band nearby can outweigh that state.", "The rest of the states lies in shells that aren't named, such as most elements' outer s, or in no orbital, as between the atoms. Most metals' empty p shells aren't projected on, so their neighbours' counts and shares take in part of that weight.", "The empty d shell of Cs isn't projected on, so the other atoms' shares take in part of that weight.", "These states are calculated without spin–orbit coupling, which would split Br 4p, Cs 5p, I 5p and Sn 5p.", "The remaining notes are on the crystal's structure and ground state.", "The gap of a halide in r²SCAN+rVV10 is typically 25 to 35% too narrow, by our tests.", "With spin–orbit coupling a gap in r²SCAN+rVV10 is usually too narrow, so it needn't be nearer the real one than the gap without."], "values": {"filled_shells": {"Cs 5p": {"electrons_per_atom": 6.0, "centre_eV": -8.87, "lower_mark_eV": -8.9, "upper_mark_eV": -8.8}, "Sn 5s": {"electrons_per_atom": 1.9, "centre_eV": -5.98, "lower_mark_eV": -9.2, "upper_mark_eV": -1.0}, "Sn 5p": {"electrons_per_atom": 1.6, "centre_eV": null, "lower_mark_eV": null, "upper_mark_eV": -2.5}, "I 5p": {"electrons_per_atom": 5.6, "centre_eV": -2.27, "lower_mark_eV": -3.3, "upper_mark_eV": -1.8}, "Br 4p": {"electrons_per_atom": 5.5, "centre_eV": -3.33, "lower_mark_eV": -5.1, "upper_mark_eV": -2.4}}, "shares_within_0.3_eV_of_the_valence_band_top_percent": {"Br 4p": 46, "Sn 5s": 37, "I 5p": 9, "Sn 5p": 5, "the rest": 3}, "shares_within_0.3_eV_of_the_conduction_band_bottom_percent": {"Sn 5p": 80, "Br 4p": 4, "I 5p": 1, "the rest": 15}, "shares_of_the_highest_filled_state_percent": {"Br 4p": 51, "Sn 5s": 40, "I 5p": 7, "the rest": 2}, "shares_of_the_lowest_empty_state_percent": {"Sn 5p": 81, "Br 4p": 2, "I 5p": 1, "the rest": 16}}, "structure": {"cell": {"a": 5.752, "c": 18.494}, "sites": [["Cs", "2a", 0, 0, 0], ["Cs", "2a", 0, 0, 0.2721], ["Sn", "2a", 0, 0, 0.6259], ["I", "2a", 0, 0, 0.7999], ["Br", "2a", 0, 0, 0.4697], ["Br", "4b", 0, 0.5, 0.1304]], "relaxed_in": "r²SCAN+rVV10", "starting_structure": "a calculated one from the Open Quantum Materials Database"}, "ground_state": {"method": "r²SCAN+rVV10", "program": "our DFT code", "energy_above_hull_meV_per_atom": 12, "magnetic_order": "none"}, "notes_on_the_results": {"notes": ["Part of Sn 5p lies far down, among the s bands, which pull its lower mark down to −15.3 eV, and can pull its centre too, which comes out at −5.59 eV, so neither is given as a value.", "The highest energy at which Cs 5p holds most of the states is −8.76 eV, and the next band begins 0.25 eV above that."]}, "run_times": {"this_property": ["Our DFT code, r²SCAN+rVV10 single point with density of states (7 atoms, 5×5×5 k-mesh, 10×10×10 k-mesh for the density of states): 21 s on 16 vCPUs (AMD EPYC)."]}}